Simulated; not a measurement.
{"formula": "Rh2TiAl", "space_group": "I4/mmm", "property": "surface energy and work function", "of": {"face": "(0 0 1)", "termination": "half a plane of TiAl, with 2 Rh at 1.64 Å beneath it as cut"}, "method": {"name": "r²SCAN on a slab", "program": "dft", "known_error": "In our r²SCAN tests, work functions were 0.2 eV too low on average and up to 0.7 (37 faces of 16 crystals), and five elements' mean surface energies within 21% of measurement; compounds' are untested."}, "notes": ["The surface stress is rough: in our test on one face of a metal, it went from 0.8 to 1.9 N/m with the mesh and the thickness.", "The cut leaves half of one plane on each side, and a face that ends in a whole plane can have very different values.", "The cut breaks 23.4 Rh–Al (2.64 Å), 23.4 Rh–Ti (2.64 Å) and 11.7 Ti–Al (2.92 Å) bonds per nm², for the two new faces together.", "The slab is bare and stoichiometric. A learned potential (PET-OMat) chose its cut and starting positions, from which r²SCAN relaxed it. A reconstruction may have been missed, and no other thickness was tried."], "structure": {"cell": {"a": 4.134, "c": 6.566}, "sites": [["Rh", "4d", 0, 0.5, 0.25], ["Ti", "2a", 0, 0, 0], ["Al", "2b", 0, 0, 0.5]], "relaxed_in": "r²SCAN", "starting_structure": "a calculated one from the Open Quantum Materials Database", "slab": {"atoms": 40, "thickness_A": 16.4, "surface_cell": {"a": 5.85, "b": 5.85, "gamma": 90.0}}}, "values": {"surface_energy_J_per_m2": 2.63, "work_function_eV": 3.58, "tensile_surface_stress_averaged_over_directions_N_per_m": 0.1, "outer_atoms_move_out_from_slab_middle_A": {"Ti": -0.38, "Al": -0.29}}, "ground_state": {"method": "r²SCAN", "program": "dft", "energy_above_hull_meV_per_atom": 0, "magnetic_order": "none"}, "notes_on_the_results": {"notes": ["Another cut of this face gives 2.67 J/m², as the mean of its two sides.", "Another cut of this face gives 2.64 J/m²."]}, "run_times": {"this_property": ["The learned potential PET-OMat, first guess at the structure, which DFT may not use (4 atoms): 7 s on 4 vCPUs (Intel Xeon).", "The learned potential PET-OMat, screening and relaxations of candidate slabs, 3 runs (at most 112 atoms): from 23 s (1 face) to 97 s (14 faces) on 16 vCPUs, summing to 2.6 min.", "r²SCAN relaxation in a fixed cell (28 atoms, 63 k-points, cell with vacuum, 5 steps): 35 s on 16 vCPUs (AMD EPYC).", "r²SCAN single point, 2 runs: 19 s (4 atoms, 3,900 k-points) and 87 s (28 atoms, 130 k-points, cell with vacuum) on 4 vCPUs (AMD EPYC 9R45).", "r²SCAN relaxation in a fixed cell, 6 runs (cell with vacuum): from 13 s (20 atoms, 81 k-points, 5 steps) to 2.0 min (32 atoms, 45 k-points, 6 steps) on 16 vCPUs, summing to 5.1 min.", "r²SCAN single point, 8 runs: from 16 s (8 atoms, 2,000 k-points) to 2.7 min (40 atoms, 100 k-points, cell with vacuum) on 16 vCPUs, summing to 8.8 min.", "r²SCAN single point, 2 runs (4 atoms): 47 s (3,920 k-points) and 64 s (3,724 k-points) on 4 vCPUs (Intel Xeon).", "Together these used 4.8 vCPU-hours.", "These runs were for 7 cuts of its faces together."]}}